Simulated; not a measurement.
{"formula": "Y3TaO7", "space_group": "C222_1", "property": "point defect", "of": {"defect": "N on O's site", "site": ["O", "4b", 0, 0.433, 0.25]}, "method": {"name": "HSE06 supercell at one k-point, with the atoms held where r²SCAN left them after a search in PBEsol, and corrected for its size", "program": "VASP 6.6.1, with our DFT code for the band gap and the permittivities, and pydefect 0.10.1 for the correction", "known_error": "Only two deep acceptors' levels were checked, which were 0.06 and 0.13 eV deeper than measured."}, "notes": ["Only the nearest neighbours are listed, so longer bonds may be left out.", "The remaining notes are on the crystal's structure and ground state.", "In a wide-gap oxide of Ti, V, Nb, Ta, Mo or W, the gap in r²SCAN is typically 0 to 15% below the measured edge of absorption, by our tests."], "caution": "Some of these results are doubtful; see the notes after them.", "values": {"host_band_gap_eV": 5.15, "stable_charges": null, "transition_levels": [{"charges": "+3/+2", "above_valence_band_eV": 0.54, "below_conduction_band_eV": 4.6}, {"charges": "+2/-1", "above_valence_band_eV": null, "below_conduction_band_eV": null}]}, "structure": {"cell": {"a": 7.505, "b": 10.491, "c": 7.432}, "sites": [["Y", "4a", -0.0324, 0, 0], ["Y", "8c", 0.2328, 0.2675, 0.2579], ["Ta", "4a", 0.4982, 0, 0], ["O", "4b", 0, 0.1396, 0.25], ["O", "4b", 0, 0.433, 0.25], ["O", "4b", 0, 0.8712, 0.25], ["O", "8c", 0.1804, 0.3717, 0.5425], ["O", "8c", 0.2046, 0.3772, 0.9755]], "relaxed_in": "r²SCAN", "starting_structure": "a measured one from the Crystallography Open Database"}, "ground_state": {"method": "r²SCAN", "program": "our DFT code", "energy_above_hull_meV_per_atom": 0, "magnetic_order": "none"}, "notes_on_the_results": {"notes": ["Charges from +3 to −1 were calculated, in a supercell of 66 atoms whose images lie 9.8 Å apart. There, at one mean-value k-point, away from Γ, VASP relaxed 17 defect structures with PBEsol, and then, with r²SCAN, the best at each charge that the defect held. A relaxation stops, often at its first step in the second functional, once it is predicted to gain under 4 meV more in the first or 8 meV in the second, and that gain is counted. One that runs out of steps may have up to 50 meV left. The size correction (after Kumagai and Oba) uses a static permittivity of 22 to 24 by axis. Of three sites it is on the one that is lowest at a charge of −1, by 0.64 and 1.29 eV in PBEsol. Its other charges were started only there, and on another site its levels may differ. Of the five sites that O has, only three were calculated.", "VASP then ran HSE06 on five of the defect's structures and on the perfect cell, with the atoms held. Those are the states that were stable in r²SCAN or might become so, and the hybrid hasn't tested any other charge. The valence-band top is the perfect cell's highest level, moved by r²SCAN's step from its k-point to the true top, and the gap of 5.1 eV is HSE06's by our DFT code. These values leave out spin–orbit coupling, which narrows the ground state's gap by 0.07 eV.", "The study in r²SCAN has these doubts. The closed shell at a charge of +1 came out unstable beside a stable open one, from whose structure it wasn't started. So a lower form or spin of it may have been missed, and its energy and levels aren't settled. The hybrid ran only on its structures, so a level beside a charge of +1 isn't settled here either.", "As the Fermi level rises through the gap, the defect's charge seems to go from +3 to +2, then −1. (+3/+2) lies 0.54 eV above the valence-band top and 4.60 eV below the conduction-band bottom. (+2/−1) isn't settled, and came out 1.21 eV above the valence-band top and 3.94 eV below the conduction-band bottom. It takes more than one electron at once (negative U), and there the charge +1 lies 0.33 eV higher and 0 lies 0.33 eV higher.", "Counting from the valence-band top, the study from r²SCAN's energies, in the same gap, has (+3/+2) at 0.60 eV; (+2/−1) at 1.15 eV. Not all of that study's levels are settled.", "At a charge of −1, it has 2 Ta at 1.92 Å and 2 Y at 2.41 Å, where O had 2 Ta at 1.99 Å and 2 Y at 2.46 Å. At a charge of +2, with one unpaired electron and 81% of the atoms' spin on one N and one O, it has 1 O at 1.35 Å, 2 Ta at 2.07 to 2.09 Å and 1 Y at 2.65 Å, where O had 2 Ta at 1.99 Å and 2 Y at 2.46 Å (of which 1 Y is now 3.08 Å away), and one O atom has moved 1.3 Å towards the defect's site. At a charge of +3, it has 1 O at 1.26 Å and 2 Ta at 2.10 to 2.17 Å, where O had 2 Ta at 1.99 Å and 2 Y at 2.46 Å (of which 2 Y are now 3.07 to 3.12 Å away), and lies 0.5 Å off the site, and one O atom has moved 1.3 Å towards the defect's site.", "At a charge of +3, HSE06 leaves a force of 1.6 eV/Å, net of any in the perfect cell, on an atom, so that state might gain up to some tenths of an eV by relaxing.", "In the study in r²SCAN, the last hole at a charge of +3 is bound hardly more deeply, if at all, than one that traps itself in the perfect crystal, which gains 0.67 eV with its self-interaction avoided. So it may belong or pass to the host, and that charge may not be stable. In such a compound of Ta, HSE06's gap may be too wide as well as too narrow, and the levels' depths err with it.", "Another form of this crystal is 1 meV per atom lower, so this one may be unstable to a distortion that this supercell can't hold."]}, "run_times": {"this_property": ["Our DFT code, r²SCAN single point (22 atoms, 36 k-points): 15 s on 4 vCPUs (AMD EPYC).", "Our DFT code, HSE06 single point with band energies (22 atoms, 3×3×3 k-mesh, bands at 4 k-points): 82 s on 16 vCPUs (AMD EPYC).", "Our DFT code, r²SCAN single point with band energies (22 atoms, 64 k-points, bands at 4 k-points): 20 s on 4 vCPUs (AMD EPYC).", "Our DFT code, r²SCAN DFPT Γ-point phonons, permittivity and Born charges with their ground state (22 atoms, 36 k-points, further k-points of its own for the field's response): 81 s on 16 vCPUs (AMD EPYC).", "pydefect, finite-size charge corrections, 22 runs: 2 to 3 s each on 4 vCPUs, summing to 57 s.", "Its runs, timed or not, include those on the perfect crystal, and the semilocal search for the defect's structures."]}}